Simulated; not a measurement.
{"formula": "Ca3CrN4", "space_group": "Pmn2_1", "property": "refractive index and optical absorption", "method": {"name": "r²SCAN by independent particles, moved to HSE06's gap, without excitons, local fields, phonons or spin–orbit coupling", "program": "dft", "known_error": "In our tests on 54 crystals with direct gaps over 1.2 eV, it missed the refractive index measured below the gap by 3% on average, while Abbe numbers were about a quarter too high, and absorption near the edge was often only half the measured."}, "notes": ["The onsets share the error of HSE06's gap. In our tests on eight compounds of Cr, Fe, Co or Ni without moments, HSE06's gap was always wider than the measured one, by 0.5 to 2.3 eV, about as much as it lay above plain r²SCAN's.", "Coordinates of k are in the reciprocal axes of the conventional cell.", "The remaining notes are on the crystal's structure and ground state.", "The gap in r²SCAN is typically 20 to 30% too narrow, by our tests."], "values": {"refractive_index_at_long_wavelengths": 2.38, "electronic_permittivity": 5.67, "refractive_index_at_589_nm": 2.57, "refractive_index_at_589_nm_by_polarisation": {"along a": 2.61, "along b": 2.61, "along c": 2.49}, "birefringence_at_long_wavelengths": 0.087, "birefringence_at_589_nm": 0.121, "abbe_number": 8.3, "onset_of_direct_absorption_at_1_per_μm_eV": 2.95, "onset_above_band_gap_eV": 0.13, "onset_of_direct_absorption_at_10_per_μm_eV": 3.19, "direct_absorption_at_589_nm_per_μm": 0, "efficiency_of_an_ideal_solar_cell_0.5_μm_thick_by_direct_absorption_percent": 4.8}, "structure": {"cell": {"a": 7.447, "b": 6.472, "c": 5.135}, "sites": [["Ca", "2a", 0, 0.141, 0], ["Ca", "4b", 0.2423, 0.3265, 0.4999], ["Cr", "2a", 0, 0.8202, 0.4475], ["N", "2a", 0, 0.0871, 0.5213], ["N", "2a", 0, 0.8135, 0.1182], ["N", "4b", 0.2023, 0.6924, 0.5313]], "relaxed_in": "r²SCAN", "starting_structure": "a guess, made by putting other elements into a known structure and scaling its cell"}, "ground_state": {"method": "r²SCAN", "program": "dft", "energy_above_hull_meV_per_atom": 110, "magnetic_order": "none"}, "notes_on_the_results": {"notes": ["Every transition is moved up by 0.83 eV, which makes the least direct gap 2.93 eV, as in HSE06. The band gap in HSE06 is 2.82 eV, and without phonons nothing is absorbed between the two.", "The transition across r²SCAN's least direct gap, at a point near k = (0.01, 0.5, 0.23), is weak: its Kane energy 2|p|²/m is 0.11 eV, as a mean over polarisations (0.34 along a, 0.00 along b and 0.00 along c). The first transition at that point whose mean Kane energy is 1 eV or more lies 1.93 eV higher.", "Some polarisation reaches 1 per μm at 2.93 eV, and at 3.09 eV all of them do, a spread of 0.17 eV. By axis, it is first reached at 2.93 eV along a, 3.08 eV along b and 3.09 eV along c.", "Up to 10 eV, the mean ε₂, smoothed by 0.1 eV, has peaks of 6.8 at 3.6 eV, 6.8 at 4.8 eV, 8.5 at 6.3 eV and 3.6 at 9.7 eV.", "Sunlight (AM1.5G) offers 3.0 mA/cm² above the band gap of 2.82 eV, of which a film 500 nm thick on a mirror, with no reflection at its front, absorbs 2.1 by direct transitions. With only the radiative loss of a perfect absorber with that gap, a film's efficiency would be 4.8%.", "The remaining notes are on the crystal's structure and ground state.", "The crystal lies 110 meV per atom above another structure of this formula, one built by analogy with a form of Sr₃CrN₄, in space group Pbca."]}, "run_times": {"this_property": ["HSE06 single point with band energies (16 atoms, 54 k-points, bands at 8 k-points): 27 s on 16 vCPUs (AMD EPYC).", "r²SCAN single point with independent-particle optics (16 atoms, 72 k-points, 36-point k-mesh for the optics, 156 bands, k·p interpolation between the k-points): 73 s on 4 vCPUs (Intel Xeon).", "r²SCAN single point with independent-particle optics (16 atoms, 72 k-points, 1 k-point for the optics, 64 empty bands): 40 s on 4 vCPUs (Intel Xeon).", "Together these used 15 vCPU-minutes."]}}